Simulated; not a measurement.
{"formula": "HoSe2", "space_group": "P4/nmm", "property": "surface energy and work function", "of": {"face": "(1 0 0)", "termination": "HoSe2, with HoSe2 at 2.02 Å beneath it as cut"}, "method": {"name": "r²SCAN on a slab", "program": "our DFT code", "known_error": "In our r²SCAN tests, work functions were 0.2 eV too low on average and up to 0.7 (37 faces of 16 crystals), and five elements' mean surface energies within 21% of measurement; compounds' are untested."}, "notes": ["The surface stress is rough: in our test on one face of a metal, it went from 0.8 to 1.9 N/m with the mesh and the thickness.", "The cut breaks 18.0 Ho–Se (2.97 to 3.03 Å) and 6.0 Se–Se (2.86 Å) bonds per nm², for the two new faces together.", "The slab is bare and stoichiometric. A learned potential (PET-OMat) chose its cut and starting positions, from which r²SCAN relaxed it, with its middle held. A reconstruction may have been missed, and no other thickness was tried.", "The remaining notes are on the crystal's structure and ground state.", "A real form can lie above another if it is made at high pressure or temperature. DFT can also misrank two forms, as r²SCAN puts rutile above anatase, and hcp Co above bcc.", "Ho is calculated as trivalent, with its 4f electrons held in the core, so their moment and levels are left out. Its PAW file is pslibrary's, regenerated with an added f projector that was set by agreement with VASP."], "caution": "Some of these results are doubtful; see the notes after them.", "structure": {"origin_choice": 2, "cell": {"a": 4.048, "c": 8.239}, "sites": [["Ho", "2c", 0.25, 0.25, 0.2731], ["Se", "2a", 0.75, 0.25, 0], ["Se", "2c", 0.25, 0.25, 0.6303]], "relaxed_in": "r²SCAN", "starting_structure": "a calculated one from the Materials Project", "slab": {"atoms": 24, "thickness_A": 16.2, "surface_cell": {"a": 4.05, "b": 8.24, "gamma": 90.0}}}, "values": {"surface_energy_J_per_m2": 0.7, "work_function_eV": 5.78, "tensile_surface_stress_averaged_over_directions_N_per_m": 0.7, "outer_atoms_move_out_from_slab_middle_A": {"Ho": -0.31, "Se": {"least": 0.0, "greatest": 0.44}}}, "ground_state": {"method": "r²SCAN", "program": "our DFT code", "energy_above_hull_meV_per_atom": 49, "magnetic_order_without_4f_moments": "none"}, "notes_on_the_results": {"notes": ["Relaxed in a learned potential, the crystal itself gains a little by distorting, which may have lowered this surface energy by up to 0.03 J/m².", "The slab has a gap of 0.16 eV, at whose middle the Fermi level is taken.", "Another cut of this face gives 0.6 J/m².", "The remaining notes are on the crystal's structure and ground state.", "Another structure of this formula, one built by analogy with a form of PmSe₂, in space group P2_1/c, lies 17 meV per atom below the crystal."]}, "run_times": {"this_property": ["The learned potential PET-OMat, first guess at the structure, which DFT may not use (6 atoms): 7 s on 4 vCPUs (AMD EPYC).", "The learned potential PET-OMat, screening and relaxations of candidate slabs, 3 runs (at most 112 atoms): from 25 s (1 face) to 2.5 min (12 faces) on 16 vCPUs, summing to 3.9 min.", "Our DFT code, r²SCAN relaxation in a fixed cell, 4 runs (cell with vacuum): from 11 s (12 atoms, 81 k-points, 4 steps) to 4.6 min (48 atoms, 20 k-points, 8 steps) on 16 vCPUs (Intel Xeon), summing to 7.1 min.", "Our DFT code, r²SCAN single point, 4 runs: from 19 s (12 atoms, 714 k-points) to 2.5 min (48 atoms, 42 k-points, cell with vacuum) on 16 vCPUs (Intel Xeon), summing to 5.3 min.", "Our DFT code, r²SCAN single point, 4 runs: from 51 s (6 atoms, 1,568 k-points) to 2.9 min (6 atoms, 1,440 k-points) on 4 vCPUs (Intel Xeon), summing to 6.1 min.", "Our DFT code, r²SCAN single point with band energies, 2 runs (cell with vacuum): 1.7 min (24 atoms, 98 k-points, bands at 26 k-points) and 3.0 min (48 atoms, 42 k-points, bands at 17 k-points) on 16 vCPUs (Intel Xeon).", "Together these used 6.0 vCPU-hours.", "These runs were for 4 cuts of its faces together."]}}